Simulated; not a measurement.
{"formula": "MnCr2Se3S", "space_group": "Cm", "property": "lattice thermal conductivity", "of": {"temperature_K": 300}, "method": {"name": "the phonons' Boltzmann equation with three-phonon, four-phonon and isotope scattering but none by spins, and wave-like tunnelling between branches, on forces from r²SCAN", "program": "The DFT code, phono3py 4.13 and FourPhonon 1.3, with our own scripts for the force constants", "known_error": "In our test of r²SCAN near 300 K on 44 crystals that are bonded in three dimensions, it lay typically 13% above single crystals' measured values and 50% above polycrystals', and one in ten was off by a factor of 2. None of those was a metal or a magnet, or held hydrogen."}, "notes": ["Se and S are ordered here on sites with like surroundings, over which a real sample may mix them at random. The conductivity is the ordered model's. Scattering by disorder is left out, so the disordered alloy's may be several times lower, above all where it mixes unlike masses.", "The conductivity is a mean over directions, for the perfect lattice as it is at 0 K, whether or not that survives to this temperature.", "The force constants were fitted to the forces in 100 randomly displaced supercells, with Born charges found by perturbation theory with PBEsol+U, on the crystal as relaxed in that, with a U of 2.8 eV on Cr and 3.9 eV on Mn.", "The forces are those of the antiferromagnetic state that was calculated, at 0 K. Heat that the spins carry is left out, and so is their scattering of phonons. That scattering would lower the lattice's part, above all where the spins are disordered. In our test at 300 K, MnF₂, MnO and MnTe, and NiO and Fe₂O₃ with a U, came out at 0.7 to 1.4 times their measured conductivities, but Cr₂O₃ at 3.4 times.", "The strongest bonds set the cubic forces' share, which says little of a loosely held atom.", "The carriers' medians are weighted by the heat that each mode carries, and that of the free path needn't be the product of the other two. These medians follow whichever modes still carry the heat, so more scattering can raise them.", "The carriers' speed along a direction is only its part that way, and the figures that name no direction are of the mean.", "Branches are counted from the lowest at each wavevector.", "The phonons' mesh has 1,530 wavevectors, and a listed mode's share of the heat is that of all its equivalent wavevectors together. The modes nearest Γ also stand for the longer waves that the mesh misses, so their shares, and those of the lowest frequencies, depend on the mesh.", "Tunnelling between branches is in the conductivity, and is left out of the shares of the heat and of the medians.", "An element's sites are numbered in the order in which the structure lists them.", "The heat capacity and the diffusivity too are the vibrations' alone.", "Wavevectors q are in the reciprocal axes of the conventional cell.", "The remaining notes are on the crystal's structure and ground state.", "r²SCAN can choose the wrong magnetic order, or give one to a crystal that really has none."], "caution": "The crystal's structure or ground state is in some doubt; see the notes after the results.", "structure": {"cell": {"a": 13.469, "b": 3.651, "c": 6.307, "beta": 116.4}, "sites": [["Mn", "2a", 0, 0, 0], ["Cr", "2a", 0.2494, 0, 0.2541], ["Cr", "2a", 0.735, 0, 0.7711], ["Se", "2a", 0.3581, 0, 0.7086], ["Se", "2a", 0.6286, 0, 0.3158], ["Se", "2a", 0.865, 0, 0.2079], ["S", "2a", 0.1357, 0, 0.8337]], "relaxed_in": "r²SCAN", "starting_structure": "a calculated one from the Materials Project"}, "values": {"conductivity_W_per_m_K": 4.2, "conductivity_by_axis_W_per_m_K": {"a": 2.8, "b": 6.3, "c": 3.8}, "principal_conductivities_W_per_m_K": [2.4, 3.8, 6.3], "isotopically_pure_conductivity_W_per_m_K": 4.2, "conductivity_in_100_nm_grains_W_per_m_K": 3.1, "conductivity_by_axis_within_one_100_nm_grain_W_per_m_K": {"a": 2.0, "b": 4.8, "c": 2.7}, "frequency_below_which_heat_is_carried_in_100_nm_grains_cm-1": {"50%": 75, "90%": 143}, "percent_of_heat_by_the_lowest_three_branches_in_100_nm_grains": 74, "lattice_thermal_diffusivity_mm2_per_s": 2.2, "isochoric_heat_capacity_MJ_per_m3_K": 1.94, "heat_carriers": {"median_free_path_nm": 22, "median_speed_km_per_s": 2.5, "median_lifetime_ps": 8.8, "percent_of_heat_capacity_that_carries_half_the_heat": 1.9}, "heat_carriers_along_the_best_direction": {"median_speed_km_per_s": 1.8, "median_lifetime_ps": 7.8, "percent_of_heat_capacity_that_carries_half_the_heat": 1.9}, "heat_carriers_along_the_worst_direction": {"median_speed_km_per_s": 1.6, "median_lifetime_ps": 11, "percent_of_heat_capacity_that_carries_half_the_heat": 0.64}, "frequency_below_which_heat_is_carried_cm-1": {"50%": 63, "90%": 130}, "percent_of_heat_by_frequency_cm-1": {"0 to 40": 26, "40 to 60": 20, "60 to 80": 19, "80 to 100": 13, "100 to 120": 9, "120 to 140": 5, "140 to 160": 2, "160 to 180": 1, "over 180": 5}, "percent_of_heat_by_branch": {"1": 22, "2": 29, "3": 30, "4": 3, "5": 4, "6": 2, "7 to 21": 10}, "modes_that_carry_the_most_heat": [{"branch": 3, "at": "q = (0, 1/17, 0)", "equivalent_wavevectors": 2, "frequency_cm-1": 28, "speed_km_per_s": 5.1, "lifetime_ps": 58, "percent_of_heat": 2.5}, {"branch": 3, "at": "q = (1/5, 1/17, −1/9)", "equivalent_wavevectors": 4, "frequency_cm-1": 42, "speed_km_per_s": 4.9, "lifetime_ps": 28, "percent_of_heat": 2.0}, {"branch": 3, "at": "q = (1/5, 0, 0)", "equivalent_wavevectors": 2, "frequency_cm-1": 24, "speed_km_per_s": 4.3, "lifetime_ps": 66, "percent_of_heat": 2.0}, {"branch": 3, "at": "q = (1/5, 0, −1/9)", "equivalent_wavevectors": 2, "frequency_cm-1": 30, "speed_km_per_s": 4.6, "lifetime_ps": 44, "percent_of_heat": 1.8}, {"branch": 3, "at": "q = (0, 1/17, 1/9)", "equivalent_wavevectors": 4, "frequency_cm-1": 40, "speed_km_per_s": 4.7, "lifetime_ps": 19, "percent_of_heat": 1.3}, {"branch": 2, "at": "q = (0, 1/17, 1/9)", "equivalent_wavevectors": 4, "frequency_cm-1": 25, "speed_km_per_s": 3.0, "lifetime_ps": 43, "percent_of_heat": 1.1}, {"branch": 3, "at": "q = (0, 0, 1/9)", "equivalent_wavevectors": 2, "frequency_cm-1": 32, "speed_km_per_s": 4.8, "lifetime_ps": 25, "percent_of_heat": 1.1}, {"branch": 1, "at": "q = (1/5, 1/17, 0)", "equivalent_wavevectors": 4, "frequency_cm-1": 20, "speed_km_per_s": 2.6, "lifetime_ps": 53, "percent_of_heat": 1.1}], "heat_capacity_weighted_anharmonic_linewidth_percent_of_frequency": 1.3, "cubic_forces_at_classical_thermal_displacements_percent_of_harmonic": 17, "four_phonon_percent_of_heat_carrying_phonons_scattering": 6, "tunnelling_percent_of_conductivity": 3}, "ground_state": {"method": "r²SCAN", "program": "dft", "energy_above_hull_meV_per_atom": 30, "magnetic_order": "antiferromagnetic"}, "notes_on_the_results": {"notes": ["The direction of the lowest principal value lies 6° from the normal to b and c.", "The conductivity would be 8% higher without four-phonon scattering, and 1% lower in the relaxation-time approximation.", "Our own correction for the longest sound waves, which phono3py's mesh samples poorly, gives 9% of the conductivity.", "The grains' walls are taken to scatter every phonon. The conductivity in grains includes 0.11 W/(m K) of tunnelling, which was calculated again with the walls' scattering added to the modes' widths. The values by axis within one grain include tunnelling.", "By the fitted force constants, the lowest optical mode at Γ is 101 cm⁻¹, moving the atoms mostly along b, with 73% of its kinetic energy on Mn and 16% on Se (15% on Se3); and the lowest mode of the waves that double the cell, at q = (0, 0, 1/2), is 49 cm⁻¹, moving the atoms mostly along a, with 53% of its kinetic energy on Se (26% on Se3 and 14% on Se2), 24% on Cr (12% on Cr2 and 12% on Cr1) and 13% on Mn. A mode can be low because its atoms are heavy, so these shares needn't show which atom is held most loosely.", "A separate calculation of its harmonic spectrum, by frozen waves, found no imaginary mode at its own wavevectors.", "The remaining notes are on the crystal's structure and ground state.", "Without a U, the gap in r²SCAN of a compound with moments on an open d shell can be several times too narrow."]}, "run_times": {"this_property": ["Drawing of randomly displaced supercells: 2 s on 4 vCPUs (AMD EPYC).", "r²SCAN single point, 104 runs (spin-polarised): from 20 s (42 atoms, 10 k-points) to 2.0 min (70 atoms, 16 k-points) on 16 vCPUs, summing to 86 min.", "PBEsol+U single point (14 atoms, 36 k-points, spin-polarised): 15 s on 4 vCPUs (AMD EPYC).", "PBEsol+U single point, 2 runs (14 atoms, spin-polarised): 12 s (150 k-points) and 20 s (192 k-points) on 16 vCPUs (AMD EPYC).", "PBEsol+U relaxation (14 atoms, 72 k-points, spin-polarised, 5 steps): 23 s on 16 vCPUs (AMD EPYC).", "PBEsol+U single point with band energies, 2 runs (14 atoms, 150 k-points, spin-polarised): 19 s (bands at 23 k-points) and 40 s (bands at 155 k-points) on 16 vCPUs (AMD EPYC).", "PBEsol+U DFPT permittivity and Born charges with their ground state (14 atoms, 150 k-points, further k-points of its own for the field's response, spin-polarised): 99 s on 16 vCPUs (AMD EPYC).", "phono3py and FourPhonon, phonon Boltzmann transport with three-phonon scattering and randomly sampled four-phonon processes, after a fit of force constants to given forces (7 atoms, 1,530 three-phonon q-points): 4.8 min on 16 vCPUs (Intel Xeon).", "Together these used 25 vCPU-hours."]}}